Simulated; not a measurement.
{"formula": "LaH3", "space_group": "Fm-3m", "property": "dielectric response", "method": {"name": "r²SCAN perturbation theory, at 0 K", "program": "dft", "known_error": "In our tests against measurements, in r²SCAN, electronic permittivities were typically 5% off (81 crystals)."}, "caution": "Some of these results are doubtful; see the notes after them.", "values": {"static_permittivity": null, "electronic_permittivity": null, "ionic_permittivity": null, "refractive_index": null, "principal_refractive_indices": null, "birefringence": null, "reflectance_below_the_gap": null, "electronic_polarisability_Å3_per_formula_unit": null, "static_permittivity_tensor": null, "electronic_permittivity_tensor": null, "born_charges_e": null, "infrared_active_frequencies_cm-1": null, "permittivity_that_each_adds": null, "other_optical_frequencies_cm-1": null, "highest_polar_longitudinal_frequency_cm-1": null}, "structure": {"cell": {"a": 5.572}, "sites": [["La", "4a", 0, 0, 0], ["H", "4b", 0.5, 0.5, 0.5], ["H", "8c", 0.25, 0.25, 0.25]], "relaxed_in": "r²SCAN", "starting_structure": "a calculated one from the Materials Project"}, "ground_state": {"method": "r²SCAN", "program": "dft", "energy_above_hull_meV_per_atom": 0, "magnetic_order": "none"}, "notes_on_the_results": {"notes": ["The numbers that follow are only as calculated, and are too unsure to count as results. In r²SCAN the least direct gap is only 0.28 eV, under our limit of 0.3 eV, below which the response to a field may not be converged.", "Electronic permittivity ε∞, with the ions held: 9.86. Well below the gap and above the vibrations, the mean gives a refractive index of 3.140. The least direct gap is only 0.28 eV in r²SCAN, whose gaps are usually too narrow, so the electronic permittivity and the figures that grow with it may be too large. In our tests r²SCAN's ε∞ was 7% above measurement in GaAs, but 29% in Cu₂O, whose band edge has d states.", "Born charges in e, as means over directions: La +4.42, H1 −1.64, H2 −1.39.", "Static permittivity, with the ions free and the cell held: 98.4. Of the 88.5 that the ions add to the mean permittivity, 87.2 comes from the vibration at 270 cm⁻¹ (kinetic energy 98% H). The polar vibrations' mean frequency, weighted by what each adds and taken over inverse squares, is 272 cm⁻¹.", "Optical vibrations at Γ, without the longitudinal shift, in cm⁻¹: 270* (×3), 918 (×3), 964* (×3). Those marked * are infrared-active. The lowest optical vibration's kinetic energy is 98% H, and the highest one's 100% H. With the field that a long polar wave brings, the highest frequency in any direction is 1100 cm⁻¹.", "The remaining notes are on the crystal's structure and ground state.", "In r²SCAN, a gap as narrow as this crystal's is often half the real one, or less."]}, "run_times": {"this_property": ["r²SCAN DFPT Γ-point phonons, permittivity and Born charges with their ground state (4 atoms, 1,024 k-points, further k-points of its own for the field's response): 17 s on 4 vCPUs (Intel Xeon).", "r²SCAN DFPT Γ-point phonons with their ground state (4 atoms, 15×15×15 k-mesh): 9 s on 16 vCPUs (Intel Xeon).", "Together these used 3.5 vCPU-minutes."]}}